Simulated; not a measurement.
{"formula": "Mg8Au2Ga3", "space_group": "Cmmm", "property": "Bader charges", "method": {"name": "r²SCAN, with Bader's analysis of the density", "program": "our DFT code", "known_error": "In our tests on over 100 crystals, our DFT code's and VASP's mean charges of an element differed by 0.01 e in the median, and by about 0.3 e at most, in perchlorates, where our DFT code's match a calculation with all the electrons."}, "notes": ["Sites are numbered by element in the order of the structure's list, and are given only where an element's atoms differ by 0.05 e or more.", "A Bader charge is not an oxidation state: in a salt it's usually smaller, and in an alloy it also counts how the atoms share the space.", "Our own script averages the atoms' charges, and gives any maximum of the density on a bond between two like atoms of a non-metal or metalloid to those atoms.", "Electrons between the atoms, as in an electride, count as an atom's unless the density has a maximum there.", "The values leave out spin–orbit coupling."], "structure": {"cell": {"a": 9.11, "b": 13.06, "c": 4.556}, "sites": [["Mg", "4i", 0, 0.1288, 0], ["Mg", "4i", 0, 0.3668, 0], ["Mg", "8q", 0.2577, 0.3697, 0.5], ["Au", "4j", 0, 0.2519, 0.5], ["Ga", "2c", 0.5, 0, 0.5], ["Ga", "4g", 0.2493, 0, 0]], "relaxed_in": "r²SCAN", "starting_structure": "a calculated one from the Alexandria database"}, "values": {"mean_charges_e": {"Mg": 1.49, "Au": -3.03, "Ga": -1.96}, "charges_of_unlike_sites_e": {"Mg1": 1.47, "Mg2": 1.52, "Mg3": 1.49, "Ga1": -1.09, "Ga2": -2.39}, "mean_basin_volumes_Å3": {"Mg": 7.7, "Au": 48.2, "Ga": 37.7}}, "ground_state": {"method": "r²SCAN", "program": "our DFT code", "energy_above_hull_meV_per_atom": 57, "magnetic_order": "none"}, "run_times": {"this_property": ["Our DFT code, r²SCAN single point with Bader charges (13 atoms, 336 k-points): 17 s on 16 vCPUs (AMD EPYC)."]}}